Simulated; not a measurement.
{"material": "amorphous Ge₄₃Si₂₁S₃₆", "family": "infrared chalcogenide glasses", "design": {"base": "Ge", "second": "Si", "second_percent": 21, "third": "S", "third_percent": 36, "fourth": null, "fourth_percent": 0}, "nominal_atomic_percent": {"Ge": 43.0, "S": 36.0, "Si": 21.0}, "method": "A learned potential (a NEP) cooled 6 melts of about 100 atoms (starting temperature 1200 K) at 0.7 K/ps, under 0.3 GPa, and another, PET-MAD, annealed them. r²SCAN+rVV10 then relaxed each glass's atoms and volume at 0 K. The melts were cooled under a load, which was chosen to bring six trial glasses near their measured densities. So fast a quench leaves more disorder than a real glass has, and the composition may really crystallise or unmix. The cells were relaxed in r²SCAN+rVV10 at one k-point, without spin, first by VASP and then more tightly by our DFT code, which moved a cell's atoms by up to 1.36 Å. The density, the neighbours, the spectrum and HSE06's levels are our DFT code's, of the cells as it left them. The moduli, the formation energy and any dielectric constant are VASP's, of the cells as VASP had left them. A cell counts as relaxed if no force is over 0.15 eV/Å. A learned potential proposes how the ions follow a strain or a field, and directions in which it slides are pinned. That can leave one cell's modulus a fifth too high. The moduli are Voigt's averages, an upper bound. Neighbours are counted within 0.4 Å of the sum of their covalent radii but not across four-membered rings, and their means are over the atoms. The mean bond length averages each kind of bond's median. The formation energy is from the elements' crystals and molecules, whose runs had their own cutoff and k-meshes, with no correction. The electrons' responses are plain r²SCAN's. The spectrum is our DFT code's, of independent electrons on a 2×2×2 mesh, with the empty bands raised by HSE06's shift. Tauc's line is fitted where α is 100,000 to 400,000 per cm. The index is at 1550 nm, from that spectrum alone. The index leaves out the defects' absorption, below the Tauc gap or under 0.25 eV in r²SCAN. From that cut up to the foot of the range of Tauc's fit, or to 0.2 eV above the cut if that is higher, ε₂ is capped by a curve of Tauc's form, (1 − cut/E)², which is scaled to meet the spectrum there, so that ε₂ falls to zero with no step. That shape is a choice. The index's standard error holds the cut and the cap still. A nearly gapless cell's index can be a fifth from the others'. In plain r²SCAN the mean gap of the cells is 0.59 eV at Γ, but 0.38 eV on the spectrum's mesh, so a gap at Γ can overstate a cell's band gap.", "check_against_measurements": {"summary": "Against measurements on chalcogenide films and glasses, this method's mean error, and its root-mean-square error in a change, were: density 3% low and 4% (32 cases, and 1 with no value); Young's modulus 14% low and 20% (32 cases); index 7% high and 11% (18 cases); dielectric constant κ 4% high and 24% (8 cases, and 2 with no value); Tauc gap 22% low and 29% (27 cases). Over amorphous materials of all sorts, they were 1% high and 2% for 50 bond lengths, and 1% high and 13% for 53 coordination numbers. Between like materials the Tauc gap did no better than predicting no change. There were too few cases to judge dielectric constant κ. No formation energy or thermal conductivity was compared. The check didn't have the cap on the spectrum, or our DFT code's relaxation, spectra and levels, so the errors with those are untested.", "properties": {"density": {"bar": "met", "least_change_taken_as_resolved": "10%"}, "Young's modulus": {"bar": "missed, with an error in a change of 20%, against a bar of 13% and 44% for predicting no change", "least_change_taken_as_resolved": "22%"}, "refractive index": {"bar": "missed, with an error in a change of 11%, against a bar of 3.5% and 22% for predicting no change", "least_change_taken_as_resolved": "13%"}, "mean bond length": {"bar": "missed, with an error in a change of 2.7% among films, against a bar of 2% and 22% for predicting no change", "least_change_taken_as_resolved": "4%"}, "mean coordination number": {"bar": "missed, with an error in a change of 13% (15% among films), against a bar of 10% and 69% for predicting no change", "least_change_taken_as_resolved": "17%"}}, "failed": {"Tauc gap, between like materials": "an error in a change of 29%, against a bar of 9% and 24% for predicting no change"}}, "density_g_per_cm3": {"mean": 3.411, "standard_error": 0.05, "cells": 6}, "youngs_modulus_gpa": null, "refractive_index": {"mean": 3.155, "standard_error": 0.036, "cells": 6}, "static_dielectric_constant": {"mean": 13.935, "standard_error": 0.29, "cells": 2}, "tauc_gap_ev": {"mean": 1.031, "standard_error": 0.066, "cells": 6}, "mean_coordination": {"mean": 3.267, "standard_error": 0.012, "cells": 6}, "mean_bond_length_angstrom": {"mean": 2.34, "standard_error": 0.003, "cells": 6}, "formation_energy_ev_per_atom": {"mean": -0.161, "standard_error": 0.008, "cells": 6}, "reuss_lower_bound_on_youngs_modulus_gpa": null, "neighbours": {"Ge": {"Ge": {"number": 2.628, "median_distance_angstrom": 2.488}, "S": {"number": 0.64, "median_distance_angstrom": 2.314}, "Si": {"number": 0.585, "median_distance_angstrom": 2.416}}, "S": {"Ge": {"number": 0.764, "median_distance_angstrom": 2.314}, "Si": {"number": 1.37, "median_distance_angstrom": 2.142}}, "Si": {"Ge": {"number": 1.198, "median_distance_angstrom": 2.416}, "S": {"number": 2.349, "median_distance_angstrom": 2.142}, "Si": {"number": 0.46, "median_distance_angstrom": 2.366}}}, "spectrum": {"note": "Near and below the gap it includes the defect states that so fast a quench leaves. There one cell's transition can dominate, and so coarse a mesh can exaggerate it. Points that those lowest transitions dominate are left out.", "photon_energy_ev": [1.0, 1.5, 2.0, 2.5, 3.0, 3.5, 4.0], "epsilon_2": [2.305, 2.76, 4.408, 6.048, 7.78, 9.381, 10.661]}, "each_cells_hse06_gap_between_levels_at_gamma_ev": [0.783, 1.104, 0.62, 0.47, 1.022, 1.221], "hse06_shift_of_the_spectrum_ev": 0.365, "each_cells_refractive_index": [3.252, 3.217, 3.175, 3.123, 2.999, 3.161], "notes_on_the_results": {"why_null": "Values of youngs_modulus_gpa and reuss_lower_bound_on_youngs_modulus_gpa that aren't known to be sound are left out.", "remarks": ["Cell 3 gave no response to a field. As VASP had left it, its gap in r²SCAN is under 0.25 eV, which is too narrow for a finite field.", "Cell 4 gave no response to a field. As VASP had left it, its gap in r²SCAN is under 0.25 eV, which is too narrow for a finite field.", "HSE06's highest filled and lowest empty levels at Γ may be a defect's.", "HSE06's shift is how much further apart it puts the six levels on each side of the gap, on average, than r²SCAN does.", "Tauc's line is fitted to the cells' mean r²SCAN spectrum of independent electrons, raised by HSE06's shift, where α is 100,000 to 400,000 cm⁻¹.", "The cells that have a spectrum have a mean density of 3.411 g/cm³.", "The index depends on the place and the shape of its cut. With a linear ramp from 0.2 eV below the cut to 0.2 eV above it, in place of the cap, it would be 3.294."]}, "run_times": ["melt and quench on a learned NEP in LAMMPS, and an anneal on PET-MAD-S 1.6, 6 runs (100 atoms): 1,451 to 1,481 s each on 4 vCPUs (AMD EPYC).", "r²SCAN+rVV10 relaxation in our DFT code, 6 runs (100 atoms): 87 to 247 s each on 8 vCPUs (Intel Xeon).", "r²SCAN optical spectrum and HSE06 levels in our DFT code, 6 runs (100 atoms): 52 to 123 s each on 16 vCPUs (AMD EPYC, Intel Xeon)."]}